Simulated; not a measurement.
{"formula": "BaFe(BO3)2", "space_group": "P-1", "property": "band gap", "method": {"name": "HSE06, without phonons or spin–orbit coupling", "program": "dft", "known_error": "In our tests on 44 magnetic insulators of 3d metals, HSE06 missed the measured gap, mostly an edge of absorption, by 0.7 eV on average, and was usually too wide."}, "notes": ["Whether the gap is direct is judged in the zone of the magnetic cell, which is twice as large as the crystal's primitive cell and folds its bands.", "HSE06 can hold up moments and open a false gap in a compound that is really a metal, as many with one d electron or a mixed valence are.", "The remaining notes are on the crystal's structure and ground state.", "r²SCAN+U can choose the wrong magnetic order, or give one to a crystal that really has none."], "caution": "The crystal's structure or ground state is in some doubt; see the notes after the results.", "structure": {"cell": {"a": 4.835, "b": 4.971, "c": 6.354, "alpha": 91.69, "beta": 111.01, "gamma": 118.51}, "sites": [["Ba", "1a", 0, 0, 0], ["Fe", "1g", 0, 0.5, 0.5], ["B", "2i", 0.4562, 0.2353, 0.6834], ["O", "2i", 0.227, 0.3185, 0.6993], ["O", "2i", 0.2356, 0.5265, 0.3121], ["O", "2i", 0.3978, 0.9462, 0.7082]], "relaxed_in": "r²SCAN+U (U = 2.5 eV on Fe)", "starting_structure": "a calculated one from the Alexandria database"}, "values": {"band_gap_eV": 1.32, "gap_type": "indirect", "least_direct_gap_eV": 1.44, "sizes_of_the_largest_moments_within_atomic_spheres_μB": {"Fe": 3.5}}, "ground_state": {"method": "r²SCAN+U", "program": "dft", "energy_above_hull_meV_per_atom": 85, "band_gap_eV": 0.45, "magnetic_order": "antiferromagnetic", "kind_of_order_is_decided_in_this_method": false}, "notes_on_the_results": {"notes": ["The remaining notes are on the crystal's structure and ground state.", "The crystal's relaxation began in space group R-3 with 10 atoms in the primitive cell, and didn't keep that symmetry.", "The magnetic order is undecided, since the states that were compared may fill their orbitals differently.", "Against the structure on which the magnetic orders were first compared, the lowest one's relaxation strains the crystal by up to 3.3% and shifts atoms by up to 0.12 Å."]}, "run_times": {"this_property": ["HSE06 single point with band energies (20 atoms, 36 k-points, bands at 6 k-points, spin-polarised): 60 s on 16 vCPUs (AMD EPYC)."]}}